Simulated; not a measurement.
{"formula": "MnPtTiO6", "space_group": "P-31c", "property": "altermagnetism and spin splitting", "method": {"name": "r²SCAN+U (U = 1.7 eV on Mn and 1.4 eV on Ti)", "program": "dft", "known_error": "Its classing of a given order agreed with a second analysis for all 137 antiferromagnets in our tests, and r²SCAN overstated the largest splitting by 40% in the one metal that we set against photoemission (Yang et al., arXiv:2405.12575)."}, "notes": ["In the calculated order, spins are opposed in all of the Mn–Mn pairs at 4.31 Å and in none at 4.89 Å. The real crystal's pattern can be another.", "The remaining notes are on the crystal's structure and ground state.", "In our tests on oxides, the gap in r²SCAN with a U missed measured ones by 0.5 eV on average, and was about as often too wide as too narrow.", "r²SCAN+U can choose the wrong magnetic order, or give one to a crystal that really has none."], "values": {"is_altermagnet": true, "largest_spin_moment_within_a_sphere_μB": 2.63, "wave_type": "g", "mean_splitting_in_the_top_1_eV_of_filled_states_eV": 0.03, "mean_splitting_in_the_bottom_1_eV_of_empty_states_eV": 0.021, "largest_splitting_in_those_filled_states_eV": 0.16, "is_clearly_below_other_sorts_of_order": true, "best_other_order_less_best_altermagnet_meV_per_magnetic_atom": 1.6}, "structure": {"cell": {"a": 4.892, "c": 8.624}, "sites": [["Mn", "2b", 0, 0, 0], ["Pt", "2c", "1/3", "2/3", 0.25], ["Ti", "2d", "2/3", "1/3", 0.25], ["O", "12i", 0.0103, 0.3318, 0.6227]], "relaxed_in": "r²SCAN+U (U = 1.7 eV on Mn and 1.4 eV on Ti)", "starting_structure": "a calculated one from the Alexandria database"}, "ground_state": {"method": "r²SCAN+U", "program": "dft", "energy_above_hull_meV_per_atom": 102, "magnetic_order": "antiferromagnetic"}, "notes_on_the_results": {"notes": ["It is an altermagnet, of g-wave type. No translation or inversion takes one spin's atoms to the other's, but a twofold rotation does. So the two spins' bands are split, with a sign that changes across four surfaces through Γ. Of the orders that were searched, the best that isn't an altermagnet lies 1.6 meV per Mn higher. That compares the best order of each sort on the structure and k-points of the search's rougher runs, and so leaves out what each gains by relaxing. An order that alternates from cell to cell is no altermagnet. For each of the 3 distinct ways to double the cell, the one that is most like this order was also run, with no atom moved from this order's own relaxed structure. The lowest of those, which alternates across the (100) planes, lies 2.3 meV per Mn higher. The energy that is given for the best other order counts the lowest of the doubled cells too.", "The splittings leave out spin–orbit coupling, and are between each band and the same band of the other spin at its k-point. A mean splitting is over a mesh of 1,009 k-points that is skewed to keep off the planes where symmetry allows no splitting. The largest splitting found in the top 1 eV of the filled states is 0.16 eV, between −0.95 and −0.79 eV from the valence top, at a point near k = (0.49, −0.18, 0.38). Bands are paired in order of energy, which understates a splitting where they cross. Here k is in the reciprocal axes of the conventional cell."]}, "run_times": {"this_property": ["r²SCAN+U single point with band energies (18 atoms, 320 k-points, bands at 504 k-points, spin-polarised): 31 s on 16 vCPUs (AMD EPYC).", "r²SCAN+U single point, 4 runs (spin-polarised): from 7 s (18 atoms, 144 k-points) to 48 s (36 atoms, 72 k-points) on 16 vCPUs (AMD EPYC), summing to 90 s.", "Together these used 32 vCPU-minutes."]}}